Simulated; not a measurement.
{"formula": "Cu2ZnSnSe4", "space_group": "I-42m", "property": "the optical frequencies, with the atoms that move in each", "method": {"name": "lattice dynamics at Γ, starting from the crystal as relaxed in AM05", "program": "VASP 6.6.1", "run_in": "AM05", "as_run": ["VASP calculated the vibrations at Γ from displacements in AM05, for the relaxed crystal."], "in_general": "The harmonic frequencies at the zone centre of the primitive cell are calculated in the ground state's own method and magnetic order, for a metal or an insulator. They leave out the longitudinal shift, anharmonicity and the rest of the zone, so they can't show that a crystal is stable. Against 15 or more crystals' measurements, r²SCAN's and HSE06's highest frequency was typically 2 or 3% off, more if soft. Our DFT code gives the force constants, or VASP the forces on displaced atoms, from which our own scripts take them. The scripts impose the crystal's symmetry and the acoustic sum rule, and find the modes."}, "notes": ["VASP calculated the vibrations at Γ from displacements in AM05, for the relaxed crystal."], "values": {"lowest_optical_vibration_at_Γ_in_cm⁻¹": 59, "highest_vibration_at_Γ_without_the_longitudinal_shift_in_cm⁻¹": 222}, "structure": {"cell": {"a": 5.676, "c": 11.346}, "sites": [["Cu", "4d", 0, 0.5, 0.25], ["Zn", "2a", 0, 0, 0], ["Sn", "2b", 0, 0, 0.5], ["Se", "8i", 0.2401, 0.2401, 0.1357]], "relaxed_in": "AM05", "starting_structure": "a calculated one from the Materials Project"}, "notes_on_the_results": {"notes": ["Optical vibrations at Γ in cm⁻¹, each with the element that has the largest share of its kinetic energy: 59 (×2, 38% Se), 68 (72% Cu), 78 (35% Sn), 84 (×2, 37% Se), 151 (79% Cu), 153 (×2, 60% Cu), 169 (100% Se), 175 (100% Se), 183 (100% Se), 187 (×2, 49% Se), 196 (×2, 61% Se), 204 (72% Se), 211 (×2, 61% Se), 215 (50% Se), 222 (56% Se).", "Each element's frequency in cm⁻¹, if one of its atoms moved in every primitive cell, all in step, with the other atoms held, as a root mean square over sites and directions: Cu 135, Zn 149, Sn 149 and Se 164. The root mean square of all the frequencies at Γ, with the three acoustic ones as zero, is 154 cm⁻¹."], "on_the_method": {"caveats": ["This is the stannite ordering. Neutron studies find the kesterite ordering, with Cu and Zn partly mixed."]}}, "run_times": {"this_calculation": ["VASP, AM05 forces in one displaced cell for Γ phonons, 10 runs (8 atoms, 432 k-points): 1.8 to 6.3 min each on 16 vCPUs, summing to 32 min."]}}